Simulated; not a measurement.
{"formula": "KInS2", "space_group": "I4/mcm", "property": "effective masses", "method": {"name": "r²SCAN without spin–orbit coupling or phonons, as the bare bands' conductivity masses, averaged over each edge's carriers at 300 K", "program": "The DFT code and BoltzTraP2 26.3.1", "known_error": "In our tests against HSE06 with spin–orbit coupling, r²SCAN's mean masses were 8% off for the electrons of 12 semiconductors and 13% off for the holes of nine, which were mostly too light."}, "notes": ["A carrier's mass is the harmonic mean over directions.", "The distance to the next band is the least at one k-point, among the states within 0.1 eV of the edge.", "Coordinates of k are in the reciprocal axes of the conventional cell.", "The remaining notes are on the crystal's structure and ground state.", "The gap in r²SCAN is typically 20 to 30% too narrow, by our tests."], "caution": "The crystal's structure or ground state is in some doubt; see the notes after the results.", "values": {"electron_mass_mₑ": 0.33, "electron_masses_by_direction_mₑ": {"in the ab plane": 0.42, "along c": 0.23}, "electron_density_of_states_mass_mₑ": 0.33, "effective_density_of_conduction_states_at_300_K_per_cm3": 4.7e+18, "conduction_bottom_at": "Γ", "distance_to_the_next_conduction_band_eV": 1.4, "hole_mass_mₑ": 1.2, "hole_masses_by_direction_mₑ": {"in the ab plane": 1.1, "along c": 1.6}, "hole_density_of_states_mass_mₑ": 3.7, "effective_density_of_valence_states_at_300_K_per_cm3": 1.8e+20, "valence_top_at": "near k = (0.16, 0.16, 0)", "distance_to_the_next_valence_band_eV": 0.0}, "structure": {"cell": {"a": 7.809, "c": 6.718}, "sites": [["K", "4a", 0, 0, 0.25], ["In", "4b", 0, 0.5, 0.25], ["S", "8h", 0.1676, 0.6676, 0]], "relaxed_in": "r²SCAN", "starting_structure": "a calculated one from the Materials Cloud three-dimensional crystals database, as copied in the data set Massive Atomic Diversity"}, "ground_state": {"method": "r²SCAN", "program": "dft", "energy_above_hull_meV_per_atom": 25, "magnetic_order": "none"}, "notes_on_the_results": {"notes": ["The remaining notes are on the crystal's structure and ground state.", "The crystal lies 25 meV per atom above another structure of this formula, a measured one (COD 8104474) in space group C2/c."]}, "run_times": {"this_property": ["r²SCAN single point with band energies, 2 runs (8 atoms, 45 k-points): 6 s (bands at 1 k-point) and 7 s (bands at 36 k-points) on 4 vCPUs (AMD EPYC).", "r²SCAN single point with band energies, 5 runs (8 atoms, 45 k-points): from 8 s (bands at 152 k-points) to 14 s (bands at 320 k-points) on 16 vCPUs, summing to 51 s.", "BoltzTraP2, band interpolation and Boltzmann transport (8 atoms, 4 bands, 580 irreducible k-points): 16 s on 4 vCPUs (AMD EPYC).", "Together these used 16 vCPU-minutes."]}}